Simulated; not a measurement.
{"formula": "Na2Fe2NpO6", "space_group": "Cm", "property": "relaxed structure and formation energy", "method": {"name": "r²SCAN+U (U = 2.5 eV on Fe)", "program": "dft", "known_error": "On oxides and halides with a U in our tests, it missed measured formation enthalpies by 0.03 eV per atom and volumes by 1% on average."}, "notes": ["A learned potential took the relaxation's first steps, and DFT finished it. No distortion of lower symmetry was looked for, except any that an order of spins or orbitals brings, so the crystal may be unstable against one.", "The values with spin–orbit coupling rest on a further run, with no atom moved and the spins started along c. All the others leave it out. With Pa to Cm we haven't tested the coupling's effect on the formation energy against measurement, and it can differ much between functionals and between programs.", "The hull is built from a list of measured and predicted phases of these elements, in the same method. Most of those were relaxed by a learned potential and then loosely by DFT, which in a few left the potential's cell as it was.", "The energies of the metals with a U, and of O₂, F₂ and Cl₂, each have a shift that is fitted to measured formation enthalpies.", "A label such as O1 counts that element's sites, in the structure's order.", "The formation energy is relative to bcc Na, Fe's fitted energy, α-Np and O₂'s fitted energy.", "Our list of phases has no other structure of this formula, so none was compared.", "A partly filled 5f shell has several states in r²SCAN, and a calculation can end in one that is up to 0.1 eV per atom above the lowest, with another gap and another ranking of the magnetic orders. An order of the 5f electrons can distort a crystal far more here than it really does: in our tests it strained a cubic one by 3.5%.", "The moments on neptunium are the spins alone, without the orbital moment, which opposes the spin and is usually as large or larger. The real moments on neptunium, and their order, may be quite different, or they may vanish.", "Neptunium has no stable isotope, so this crystal is radioactive.", "Its gap is called direct or indirect in the zone of the magnetic cell, which is twice as large as the crystal's primitive cell and folds its bands. r²SCAN puts the filled 5f levels of neptunium too high and the empty ones too low, so the real gap may be much wider than r²SCAN's, as it was by 1.5 to 2 eV in our tests of three dioxides.", "With spin–orbit coupling a gap in r²SCAN+U is usually too narrow, so it needn't be nearer the real one than the gap without.", "r²SCAN+U can choose the wrong magnetic order, or give one to a crystal that really has none."], "caution": "Some of these results are doubtful; see the notes after them.", "values": {"formation_energy_eV_per_atom": -2.237, "energy_above_hull_meV_per_atom": 103, "band_gap_eV": 1.4, "gap_is_direct": true, "least_direct_gap_eV": 1.4, "density_g_per_cm3": 5.73, "volume_Å3_per_atom": 12.94, "magnetic_order": "antiferromagnetic", "kind_of_order_is_decided_in_this_method": true, "net_moment_μB_per_formula_unit": 0.0, "formation_energy_with_spin_orbit_eV_per_atom": -2.262, "band_gap_with_spin_orbit_eV": 1.18, "dimensions_of_bonding": 3, "is_polar": true, "nearest_neighbours_Å": {"Fe–O": 2.06, "Np–O": 2.07, "Na–O": 2.35}, "neighbours": {"Na": "6 O at 2.35 to 2.52 Å [NaO₆ octahedron, angles 75 to 105°]", "Fe": "6 O at 2.06 to 2.36 Å [FeO₆ octahedron, uneven bonds, angles 80 to 100°]", "Np": "6 O (2 at 2.07, 3 at 2.08 and 1 at 2.13 Å) [NpO₆ octahedron, angles 83 to 99°]", "O1, O2 and O4": "2 Fe at 2.08 to 2.19 Å, 1 Np at 2.07 to 2.13 Å and 2 Na at 2.35 to 2.52 Å", "O3": "2 Fe at 2.06 and 2.36 Å, 1 Np at 2.08 Å and 2 Na at 2.36 and 2.48 Å"}, "shortest_distances_of_other_pairs_Å": {"Fe–Fe": 3.01, "Na–Na": 3.07, "Fe–Np": 3.07, "Na–Fe": 3.24, "Na–Np": 3.38}, "lowest_mixture_of_other_formulas": [{"formula": "NaFeO2", "space_group": "R-3m", "share_of_atoms": 0.727, "formation_energy_eV_per_atom": -1.797, "structure_is_from": "the Materials Project"}, {"formula": "NpO2", "space_group": "Fm-3m", "share_of_atoms": 0.273, "formation_energy_eV_per_atom": -3.787, "structure_is_from": "the Materials Project"}], "energy_above_that_mixture_meV_per_atom": 103}, "structure": {"cell": {"a": 5.545, "b": 9.316, "c": 5.898, "beta": 110.91}, "sites": [["Na", "4b", 0, 0.1797, 0], ["Fe", "4b", 0.0125, 0.3383, 0.4942], ["Np", "2a", 0.9984, 0, 0.5009], ["O", "2a", 0.2607, 0, 0.3104], ["O", "2a", 0.7644, 0, 0.7086], ["O", "4b", 0.2177, 0.1695, 0.6995], ["O", "4b", 0.2745, 0.3369, 0.291]], "relaxed_in": "r²SCAN+U (U = 2.5 eV on Fe)", "before_relaxation": {"source": "a calculated one from the Alexandria database", "space_group": "C2/m", "cell": {"a": 5.606, "b": 9.357, "c": 5.981, "beta": 109.99}, "sites": [["Na", "4g", 0, 0.1793, 0], ["Fe", "4h", 0, 0.3399, 0.5], ["Np", "2c", 0, 0, 0.5], ["O", "4i", 0.2415, 0, 0.2973], ["O", "8j", 0.2219, 0.1652, 0.7012]]}}, "notes_on_the_results": {"notes": ["The crystal's relaxation began in space group C2/m with 11 atoms in the primitive cell, and didn't keep that symmetry.", "Through its 6 O, Na shares edges with 3 Na, 4 Fe and 2 Np, and corners with 4 Fe and 2 Np. Through its 6 O, Fe shares edges with 4 Na, 3 Fe and 3 Np, and corners with 4 Na. Through its 6 O, Np shares edges with 4 Na and 6 Fe, and corners with 4 Na.", "The pattern of the opposed spins is in doubt, since the order that was lowest in rougher runs seems to lack a change of structure by which the ground state gained.", "Occupations of the d shells' natural orbitals, out of 1 for each spin, with U = 2.5 eV on Fe: Fe, majority 1.00 × 2, 0.99 × 3 and minority 0.93, 0.15, 0.09, 0.05, 0.04.", "The electrons with a U may settle in several states, and this is the lowest that a search found in this cell. The orbitals with a U have less symmetry than the starting structure, and the atoms were free to follow."]}, "run_times": {"relaxation_and_ground_state": ["The learned potential PET-OMat, first guess at the structure, which DFT may not use (11 atoms): 12 s on 4 vCPUs (AMD EPYC).", "r²SCAN+U single point, 30 runs: from 26 s (11 atoms, 64 k-points, light settings) to 5.5 min (11 atoms, 84 k-points, spin-polarised) on 4 vCPUs (Intel Xeon), summing to 33 min.", "r²SCAN+U single point, 23 runs (spin-polarised): from 7 s (22 atoms, 32 k-points, light settings) to 2.2 min (22 atoms, 147 k-points) on 16 vCPUs, summing to 18 min.", "r²SCAN+U search for the lowest filling of the orbitals, 3 runs (spin-polarised, light settings): from 69 s (22 atoms, 12 k-points) to 1.9 min (11 atoms, 3×3×3 k-mesh) on 4 vCPUs (Intel Xeon), summing to 4.4 min.", "r²SCAN+U relaxation, 13 runs (spin-polarised): from 50 s (11 atoms, 64 k-points, 8 steps) to 21 min (22 atoms, 32 k-points, 14 steps) on 16 vCPUs, summing to 81 min.", "r²SCAN+U single point with band energies, 3 runs (22 atoms, spin-polarised): from 38 s (24 k-points, bands at 13 k-points) to 6.0 min (144 k-points, bands at 154 k-points) on 16 vCPUs, summing to 7.8 min.", "r²SCAN+U+SOC single point with band energies, 2 runs (22 atoms, 24 k-points): 2.4 min (bands at 13 k-points) and 63 min (with a search for the band edges over many further k-points) on 16 vCPUs (Intel Xeon).", "Together these used 49 vCPU-hours."]}}